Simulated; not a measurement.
{"formula": "CaSc2S4", "space_group": "Pnma", "property": "infrared spectrum", "method": {"name": "r²SCAN, from the harmonic vibrations at Γ and the Born charges", "program": "dft", "known_error": "In our tests of r²SCAN on 200 measured infrared and Raman lines of 41 crystals, half of the frequencies were within 1.6% and nine in ten within 7%, soft ones worst, but no intensity was compared with a measurement."}, "notes": ["By symmetry, the optical modes are 14Ag + 7B1g + 14B2g + 7B3g, seen in Raman spectra alone; 13B1u + 6B2u + 13B3u, seen in infrared spectra alone; and 7Au, seen in neither.", "Only a few kinds of bond are examined in naming a mode's motion, so it may also stretch others.", "The lines are at their harmonic, transverse frequencies. Stability away from Γ wasn't calculated. Intensities are areas, averaged over directions and for a mole of the formula as it's written. A relative one has the largest as 100, and is null where symmetry forbids the line. Brackets give the direction of the field that is absorbed. Only the main shares of the kinetic energy are given.", "The remaining notes are on the crystal's structure and ground state.", "The gap in r²SCAN is typically 20 to 30% too narrow, by our tests."], "values": {"infrared_active_lines": 32, "strongest_line_cm-1": 229, "its_intensity_km_per_mol": 1479, "total_intensity_km_per_mol": 5154, "highest_polar_longitudinal_frequency_cm-1": 418, "lines": [{"frequency_cm-1": 65, "symmetry": "B3u (∥ a)", "relative_intensity": 0, "raman_active": false, "kinetic_energy": "S 55%, Sc 37%"}, {"frequency_cm-1": 72, "symmetry": "Ag", "relative_intensity": null, "raman_active": true, "kinetic_energy": "S 52%, Sc 37%"}, {"frequency_cm-1": 73, "symmetry": "Au", "relative_intensity": null, "raman_active": false, "kinetic_energy": "Sc 48%, S 48%"}, {"frequency_cm-1": 83, "symmetry": "B1u (∥ c)", "relative_intensity": 0, "raman_active": false, "kinetic_energy": "S 41%, Sc 39%, Ca 20%"}, {"frequency_cm-1": 86, "symmetry": "Au", "relative_intensity": null, "raman_active": false, "kinetic_energy": "Sc 56%, S 41%"}, {"frequency_cm-1": 91, "symmetry": "B1g", "relative_intensity": null, "raman_active": true, "kinetic_energy": "Sc 39%, S 37%, Ca 24%"}, {"frequency_cm-1": 97, "symmetry": "B3u (∥ a)", "relative_intensity": 2, "raman_active": false, "kinetic_energy": "S 40%, Ca 35%, Sc 26%"}, {"frequency_cm-1": 97, "symmetry": "B2u (∥ b)", "relative_intensity": 0, "raman_active": false, "kinetic_energy": "Sc 60%, S 40%"}, {"frequency_cm-1": 105, "symmetry": "B2g", "relative_intensity": null, "raman_active": true, "kinetic_energy": "S 48%, Sc 29%, Ca 23%"}, {"frequency_cm-1": 106, "symmetry": "B1u (∥ c)", "relative_intensity": 0, "raman_active": false, "kinetic_energy": "S 38%, Ca 38%, Sc 23%"}, {"frequency_cm-1": 109, "symmetry": "Ag", "relative_intensity": null, "raman_active": true, "kinetic_energy": "Ca 63%, S 23%"}, {"frequency_cm-1": 109, "symmetry": "B3g", "relative_intensity": null, "raman_active": true, "kinetic_energy": "Sc 39%, Ca 31%, S 30%"}, {"frequency_cm-1": 115, "symmetry": "B3g", "relative_intensity": null, "raman_active": true, "kinetic_energy": "Sc 61%, S 30%"}, {"frequency_cm-1": 118, "symmetry": "Ag", "relative_intensity": null, "raman_active": true, "kinetic_energy": "Ca 58%, S 28%"}, {"frequency_cm-1": 118, "symmetry": "B2g", "relative_intensity": null, "raman_active": true, "kinetic_energy": "S 58%, Ca 23%, Sc 19%"}, {"frequency_cm-1": 120, "symmetry": "B1g", "relative_intensity": null, "raman_active": true, "kinetic_energy": "Sc 48%, S 29%, Ca 23%"}, {"frequency_cm-1": 126, "symmetry": "Au", "relative_intensity": null, "raman_active": false, "kinetic_energy": "Ca 81%"}, {"frequency_cm-1": 133, "symmetry": "B2g", "relative_intensity": null, "raman_active": true, "kinetic_energy": "Ca 43%, Sc 33%, S 24%"}, {"frequency_cm-1": 134, "symmetry": "B3g", "relative_intensity": null, "raman_active": true, "kinetic_energy": "Ca 50%, Sc 34%, S 16%"}, {"frequency_cm-1": 139, "symmetry": "B2u (∥ b)", "relative_intensity": 0, "raman_active": false, "kinetic_energy": "Ca 76%, Sc 20%"}, {"frequency_cm-1": 139, "symmetry": "B1g", "relative_intensity": null, "raman_active": true, "kinetic_energy": "Sc 48%, Ca 43%"}, {"frequency_cm-1": 142, "symmetry": "B3u (∥ a)", "relative_intensity": 23, "raman_active": false, "kinetic_energy": "Ca 56%, S 29%"}, {"frequency_cm-1": 150, "symmetry": "B1u (∥ c)", "relative_intensity": 1, "raman_active": false, "kinetic_energy": "S 74%, Sc 16%"}, {"frequency_cm-1": 156, "symmetry": "B1u (∥ c)", "relative_intensity": 0, "raman_active": false, "kinetic_energy": "S 49%, Sc 43%"}, {"frequency_cm-1": 156, "symmetry": "Ag", "relative_intensity": null, "raman_active": true, "kinetic_energy": "S 55%, Sc 43%"}, {"frequency_cm-1": 165, "symmetry": "B2g", "relative_intensity": null, "raman_active": true, "kinetic_energy": "S 50%, Sc 36%"}, {"frequency_cm-1": 166, "symmetry": "B3u (∥ a)", "relative_intensity": 4, "raman_active": false, "kinetic_energy": "S 57%, Sc 30%"}, {"frequency_cm-1": 173, "symmetry": "B3u (∥ a)", "relative_intensity": 0, "raman_active": false, "kinetic_energy": "S 51%, Ca 29%, Sc 20%"}, {"frequency_cm-1": 179, "symmetry": "B2g", "relative_intensity": null, "raman_active": true, "kinetic_energy": "S 48%, Ca 34%, Sc 18%"}, {"frequency_cm-1": 187, "symmetry": "B1u (∥ c)", "relative_intensity": 16, "raman_active": false, "kinetic_energy": "Ca 70%, S 27%"}, {"frequency_cm-1": 189, "symmetry": "B1u (∥ c)", "relative_intensity": 5, "raman_active": false, "kinetic_energy": "S 50%, Ca 31%, Sc 19%"}, {"frequency_cm-1": 194, "symmetry": "Ag", "relative_intensity": null, "raman_active": true, "kinetic_energy": "S 61%, Ca 21%, Sc 18%"}, {"frequency_cm-1": 197, "symmetry": "Ag", "relative_intensity": null, "raman_active": true, "kinetic_energy": "S 54%, Sc 34%"}, {"frequency_cm-1": 204, "symmetry": "B3u (∥ a)", "relative_intensity": 0, "raman_active": false, "kinetic_energy": "S 52%, Ca 33%, Sc 15%"}, {"frequency_cm-1": 206, "symmetry": "B2g", "relative_intensity": null, "raman_active": true, "kinetic_energy": "Ca 40%, S 35%, Sc 25%"}, {"frequency_cm-1": 212, "symmetry": "B2u (∥ b)", "relative_intensity": 1, "raman_active": false, "kinetic_energy": "S 98%"}, {"frequency_cm-1": 212, "symmetry": "Ag", "relative_intensity": null, "raman_active": true, "kinetic_energy": "S 44%, Sc 40%, Ca 16%"}, {"frequency_cm-1": 214, "symmetry": "Au", "relative_intensity": null, "raman_active": false, "kinetic_energy": "S 87%", "motion": "stretches Sc–S"}, {"frequency_cm-1": 216, "symmetry": "B1g", "relative_intensity": null, "raman_active": true, "kinetic_energy": "S 89%", "motion": "stretches Sc–S"}, {"frequency_cm-1": 217, "symmetry": "B2u (∥ b)", "relative_intensity": 8, "raman_active": false, "kinetic_energy": "S 77%, Sc 23%", "motion": "stretches Sc–S"}, {"frequency_cm-1": 219, "symmetry": "B3g", "relative_intensity": null, "raman_active": true, "kinetic_energy": "S 88%", "motion": "stretches Sc–S"}, {"frequency_cm-1": 222, "symmetry": "Au", "relative_intensity": null, "raman_active": false, "kinetic_energy": "S 59%, Sc 41%", "motion": "stretches Sc–S"}, {"frequency_cm-1": 223, "symmetry": "B3u (∥ a)", "relative_intensity": 3, "raman_active": false, "kinetic_energy": "S 70%, Sc 27%"}, {"frequency_cm-1": 224, "symmetry": "B1u (∥ c)", "relative_intensity": 25, "raman_active": false, "kinetic_energy": "S 70%, Sc 30%"}, {"frequency_cm-1": 225, "symmetry": "B3g", "relative_intensity": null, "raman_active": true, "kinetic_energy": "S 82%, Sc 17%", "motion": "stretches Sc–S"}, {"frequency_cm-1": 226, "symmetry": "Au", "relative_intensity": null, "raman_active": false, "kinetic_energy": "S 84%"}, {"frequency_cm-1": 227, "symmetry": "B2g", "relative_intensity": null, "raman_active": true, "kinetic_energy": "S 62%, Sc 37%"}, {"frequency_cm-1": 229, "symmetry": "B2u (∥ b)", "relative_intensity": 100, "raman_active": false, "kinetic_energy": "S 62%, Sc 31%", "motion": "stretches Sc–S"}, {"frequency_cm-1": 229, "symmetry": "B1g", "relative_intensity": null, "raman_active": true, "kinetic_energy": "S 85%", "motion": "stretches Sc–S"}, {"frequency_cm-1": 234, "symmetry": "B1g", "relative_intensity": null, "raman_active": true, "kinetic_energy": "S 83%", "motion": "stretches Sc–S"}, {"frequency_cm-1": 237, "symmetry": "B3g", "relative_intensity": null, "raman_active": true, "kinetic_energy": "S 86%", "motion": "stretches Sc–S"}, {"frequency_cm-1": 238, "symmetry": "Ag", "relative_intensity": null, "raman_active": true, "kinetic_energy": "S 91%"}, {"frequency_cm-1": 247, "symmetry": "B2g", "relative_intensity": null, "raman_active": true, "kinetic_energy": "S 88%"}, {"frequency_cm-1": 248, "symmetry": "B3u (∥ a)", "relative_intensity": 16, "raman_active": false, "kinetic_energy": "S 71%, Sc 28%", "motion": "stretches Sc–S"}, {"frequency_cm-1": 251, "symmetry": "B2g", "relative_intensity": null, "raman_active": true, "kinetic_energy": "S 63%, Sc 36%", "motion": "stretches Sc–S"}, {"frequency_cm-1": 257, "symmetry": "Au", "relative_intensity": null, "raman_active": false, "kinetic_energy": "S 68%, Sc 31%", "motion": "stretches Sc–S"}, {"frequency_cm-1": 257, "symmetry": "Ag", "relative_intensity": null, "raman_active": true, "kinetic_energy": "S 64%, Sc 33%", "motion": "stretches Sc–S"}, {"frequency_cm-1": 258, "symmetry": "B2u (∥ b)", "relative_intensity": 20, "raman_active": false, "kinetic_energy": "S 70%, Sc 30%", "motion": "stretches Sc–S"}, {"frequency_cm-1": 259, "symmetry": "B3g", "relative_intensity": null, "raman_active": true, "kinetic_energy": "S 68%, Sc 32%", "motion": "stretches Sc–S"}, {"frequency_cm-1": 259, "symmetry": "B1u (∥ c)", "relative_intensity": 8, "raman_active": false, "kinetic_energy": "S 67%, Sc 32%", "motion": "stretches Sc–S"}, {"frequency_cm-1": 261, "symmetry": "B1g", "relative_intensity": null, "raman_active": true, "kinetic_energy": "S 69%, Sc 31%", "motion": "stretches Sc–S"}, {"frequency_cm-1": 270, "symmetry": "Ag", "relative_intensity": null, "raman_active": true, "kinetic_energy": "S 59%, Sc 40%", "motion": "stretches Sc–S"}, {"frequency_cm-1": 272, "symmetry": "B2g", "relative_intensity": null, "raman_active": true, "kinetic_energy": "S 71%, Sc 25%"}, {"frequency_cm-1": 274, "symmetry": "B3u (∥ a)", "relative_intensity": 2, "raman_active": false, "kinetic_energy": "S 85%", "motion": "stretches Sc–S"}, {"frequency_cm-1": 276, "symmetry": "B1u (∥ c)", "relative_intensity": 24, "raman_active": false, "kinetic_energy": "S 72%, Sc 28%", "motion": "stretches Sc–S"}, {"frequency_cm-1": 285, "symmetry": "B1u (∥ c)", "relative_intensity": 35, "raman_active": false, "kinetic_energy": "S 64%, Sc 34%", "motion": "stretches Sc–S"}, {"frequency_cm-1": 287, "symmetry": "B3u (∥ a)", "relative_intensity": 41, "raman_active": false, "kinetic_energy": "S 52%, Sc 47%", "motion": "stretches Sc–S"}, {"frequency_cm-1": 290, "symmetry": "Ag", "relative_intensity": null, "raman_active": true, "kinetic_energy": "S 79%, Sc 21%", "motion": "stretches Sc–S"}, {"frequency_cm-1": 301, "symmetry": "Ag", "relative_intensity": null, "raman_active": true, "kinetic_energy": "S 75%, Sc 21%", "motion": "stretches Sc–S"}, {"frequency_cm-1": 302, "symmetry": "B2g", "relative_intensity": null, "raman_active": true, "kinetic_energy": "Sc 53%, S 46%", "motion": "stretches Sc–S"}, {"frequency_cm-1": 324, "symmetry": "B1u (∥ c)", "relative_intensity": 0, "raman_active": false, "kinetic_energy": "S 88%", "motion": "stretches Sc–S"}, {"frequency_cm-1": 327, "symmetry": "B2g", "relative_intensity": null, "raman_active": true, "kinetic_energy": "S 77%, Sc 16%", "motion": "stretches Sc–S"}, {"frequency_cm-1": 337, "symmetry": "Ag", "relative_intensity": null, "raman_active": true, "kinetic_energy": "Sc 57%, S 40%", "motion": "stretches Sc–S"}, {"frequency_cm-1": 339, "symmetry": "B3u (∥ a)", "relative_intensity": 0, "raman_active": false, "kinetic_energy": "S 52%, Sc 44%", "motion": "stretches Sc–S"}, {"frequency_cm-1": 350, "symmetry": "B2g", "relative_intensity": null, "raman_active": true, "kinetic_energy": "S 62%, Sc 35%", "motion": "stretches Sc–S"}, {"frequency_cm-1": 350, "symmetry": "B1u (∥ c)", "relative_intensity": 0, "raman_active": false, "kinetic_energy": "Sc 49%, S 48%", "motion": "stretches Sc–S"}, {"frequency_cm-1": 350, "symmetry": "B3u (∥ a)", "relative_intensity": 0, "raman_active": false, "kinetic_energy": "S 85%", "motion": "stretches Sc–S"}, {"frequency_cm-1": 378, "symmetry": "Ag", "relative_intensity": null, "raman_active": true, "kinetic_energy": "S 75%, Sc 24%", "motion": "stretches Sc–S"}, {"frequency_cm-1": 378, "symmetry": "B1u (∥ c)", "relative_intensity": 9, "raman_active": false, "kinetic_energy": "S 63%, Sc 36%", "motion": "stretches Sc–S"}, {"frequency_cm-1": 381, "symmetry": "B3u (∥ a)", "relative_intensity": 0, "raman_active": false, "kinetic_energy": "S 50%, Sc 49%", "motion": "stretches Sc–S"}, {"frequency_cm-1": 396, "symmetry": "B2g", "relative_intensity": null, "raman_active": true, "kinetic_energy": "S 67%, Sc 29%", "motion": "stretches Sc–S"}]}, "structure": {"cell": {"a": 11.541, "b": 3.735, "c": 13.491}, "sites": [["Ca", "4c", 0.2399, 0.25, 0.1668], ["Sc", "4c", 0.0574, 0.25, 0.3879], ["Sc", "4c", 0.0857, 0.25, 0.9033], ["S", "4c", 0.0916, 0.25, 0.5748], ["S", "4c", 0.298, 0.25, 0.831], ["S", "4c", 0.3747, 0.25, 0.533], ["S", "4c", 0.4668, 0.25, 0.285]], "relaxed_in": "r²SCAN", "starting_structure": "a measured one from the Crystallography Open Database"}, "ground_state": {"method": "r²SCAN", "program": "dft", "energy_above_hull_meV_per_atom": 0, "magnetic_order": "none"}, "notes_on_the_results": {"notes": ["The Born charges, as means over directions and each element's atoms, are 2.67 for Ca, 3.90 for Sc and −2.62 for S. A line's dipole needn't follow from the mean Born charges, since their principal values run from 3.08 to 4.53 for Sc and from −3.77 to −1.75 for S."]}, "run_times": {"this_property": ["r²SCAN DFPT Γ-point phonons, permittivity and Born charges with their ground state (28 atoms, 24 k-points, further k-points of its own for the field's response): 3.0 min on 16 vCPUs (AMD EPYC)."]}}